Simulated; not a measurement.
{"material": "amorphous SiO₂/largely crystalline HfO₂ with an oxide layer of 75% Gd and 25% In", "family": "dipole layers between amorphous silica and largely crystalline hafnia", "design": {"dopant": "Gd", "codopant": "In", "share": 25}, "added_cations_1e14_per_cm2": {"Gd": 5.44, "In": 1.81}, "method": "Learned potentials made this structure. NEP89 quenched the two films, and PET-MAD relaxed them, and then, with every mass set to 25 u, melted the middle of the stack at 5000 K, held it at 3200 K for 4.5 ps, cooled it to 1400 K in 9 ps and then to 100 K, and relaxed it. r²SCAN in VASP at 420 eV (PAW, Γ point, dipole correction) then relaxed it for up to 12 steps, towards 0.12 eV/Å. Atoms tagged 0 stayed where the potentials put them, and those tagged 2 moved as one body. A threshold shift is the vacuum step of a blank, which is the same stack with a layer of HfO₂, less this stack's. The learned potential is poor for open 4f shells, so it melted Y in place of Gd, and only the DFT relaxation tells the two apart. There Gd is trivalent, with its 4f electrons held in the core, so their levels are left out of the gap. Our DFT code has no PAW file of Eu, Gd or Yb with 4f in the core, so VASP calculated these cells. The undoped ones are our DFT code's.", "check_against_measurements": "This method missed its check: for six elements, differences between mean shifts were 0.32 V off, where 0.25 was allowed and predicting no change gives 0.44. That supports a large change's direction, and not its size. The other quantities are unchecked. Measured with Gd alone, in other stacks: about −0.35 V from a cap of unknown dose, though +0.11 V without the gate's silicon overlayer (Caraveo-Frescas et al., Applied Physics Letters, 2012). No measured shift was compared for In.", "limits": "There is no silicon channel, gate metal or fixed charge, and the layer was put at the interface by hand. The potentials have no explicit long-range electrostatics. PET-MAD's energies favour large dipoles more than r²SCAN's do, so it probably exaggerates differences between layers. The slab's free faces can set its gap. The melt's height is fixed by an assumed volume for each oxide, which the added thickness mostly repeats.", "note": "This is one small glass. Its step scatters from glass to glass by 0.6 to 1.2 V, depending on the layer, so only the mean of many is a prediction. A state's shares are of its weight inside VASP's PAW spheres, and another division would give other shares.", "zero_of_the_shifts": "The blank only adds HfO₂ to HfO₂, which should shift nothing, yet its vacuum step lies 0.26 ± 0.05 V from that of the stack with no layer, for an unknown cause. So the zero of these shifts is unsure by about that much, and those from the blank were mostly more negative than the measured ones.", "threshold_shift_of_all_cells_V": {"mean": -0.324, "standard_error": 0.075, "cells": 127, "mean_from_the_stack_with_no_layer": -0.064}, "r2SCAN": {"vacuum_step_hafnia_less_silica_eV": -1.065, "slab_gap_eV": 3.702, "highest_filled_state_shares": {"Si": 0.0, "O": 0.94, "Hf": 0.06, "Gd": 0.0, "In": 0.0}, "lowest_empty_state_shares": {"Si": 0.03, "O": 0.41, "Hf": 0.12, "Gd": 0.07, "In": 0.38}, "threshold_shift_V": -0.463, "largest_force_left_eV_per_angstrom": 0.076, "dopants": {"Gd": {"effective_coordination_number": 5.56, "oxygen_bond_angstrom": 2.311, "share_of_its_oxygens_on_Si": 0.59, "share_of_its_oxygens_on_Hf": 0.66}, "In": {"effective_coordination_number": 4.76, "oxygen_bond_angstrom": 2.131, "share_of_its_oxygens_on_Si": 0.8, "share_of_its_oxygens_on_Hf": 0.3}}, "Si_O_Si_bridges": 38, "oxygens_on_one_Si": 20, "O_O_bonds": 0}, "structure_from_the_learned_potentials": {"cell_angstrom": [10.5, 10.5, 29.0], "elements": "Si O O O O O O O O O Si O Si O O Si Si Si O O O O Si O O O O O Si O O Si O O O Si Si O O O O O O O O Si O Si O O Si Si Si O Si Si Si Si O O Si O O Si O O O Si O O Si O O O Hf Hf Hf O O Hf Hf O O O O Hf O O O Hf O O Hf O O O Hf O O Hf Hf Hf O Hf O O O O Hf O Hf O O O Hf Hf O O O O Hf O Hf O Hf O O O O Hf O O O O O O O Hf O O O O Hf Hf O O Gd Gd O Gd O O O In O Gd O Gd Gd In O O O O", "tags": "10111111100010110000100100100100111111000100100010111111100011001100011121121111111122221112121212122121122122222111212221212212122211211121122211111111111111111111", "positions_angstrom": [[6.522, 4.218, 11.555], [1.604, 3.578, 8.46], [8.34, 6.842, 16.314], [9.637, 1.684, 11.99], [7.034, 5.137, 12.771], [7.665, 3.049, 11.302], [8.257, 9.68, 9.649], [6.109, 4.742, 10.082], [4.947, 9.606, 10.564], [5.848, 6.997, 8.823], [1.526, 3.075, 6.927], [8.261, 9.441, 5.196], [9.13, 2.527, 10.717], [1.726, 1.472, 6.862], [9.276, 8.282, 11.721], [2.491, 5.232, 15.049], [8.939, 3.014, 5.842], [4.393, 4.19, 6.869], [9.164, 0.213, 7.319], [5.529, 4.785, 5.81], [4.318, 1.564, 9.836], [5.599, 0.946, 6.024], [9.341, 0.075, 5.701], [1.904, 6.694, 15.446], [7.541, 5.536, 7.38], [2.897, 3.779, 6.263], [2.114, 3.081, 11.149], [0.413, 10.182, 5.439], [8.28, 0.438, 8.639], [1.491, 5.501, 10.364], [4.138, 5.215, 8.102], [7.196, 8.347, 5.828], [2.497, 7.672, 9.411], [8.341, 7.653, 14.027], [2.499, 10.222, 9.865], [8.461, 8.263, 15.544], [1.644, 9.017, 9.201], [5.206, 3.536, 12.32], [1.435, 9.415, 7.679], [3.192, 10.084, 5.791], [8.231, 4.339, 5.139], [9.908, 8.856, 16.013], [5.116, 2.912, 7.565], [6.744, 0.899, 8.354], [8.492, 7.038, 9.508], [7.1, 5.345, 5.82], [7.702, 2.66, 6.866], [7.386, 6.855, 8.324], [4.491, 9.042, 13.093], [7.171, 6.848, 5.14], [1.303, 3.935, 10.023], [4.991, 5.744, 9.395], [5.53, 9.722, 12.07], [8.49, 10.182, 13.588], [4.093, 0.015, 9.53], [9.156, 8.408, 10.119], [8.247, 8.804, 12.835], [1.708, 10.411, 6.423], [7.702, 8.119, 7.357], [9.097, 1.572, 5.05], [2.177, 0.668, 14.634], [2.711, 1.462, 13.297], [4.488, 10.1, 8.02], [6.295, 1.896, 7.163], [0.166, 8.72, 9.718], [9.005, 1.688, 9.377], [5.653, 8.899, 5.846], [4.717, 10.113, 6.411], [10.487, 3.394, 6.353], [10.212, 3.711, 10.463], [2.533, 6.697, 10.711], [4.039, 6.07, 10.645], [4.673, 5.92, 23.95], [1.282, 3.333, 17.632], [3.175, 7.901, 13.886], [6.112, 9.423, 22.423], [7.091, 2.486, 17.079], [9.405, 3.366, 14.204], [2.28, 7.419, 12.116], [7.55, 0.909, 19.87], [7.237, 7.659, 19.72], [1.066, 9.344, 20.305], [8.634, 5.817, 19.434], [7.122, 0.456, 17.959], [2.231, 5.922, 23.898], [0.861, 2.422, 22.418], [9.924, 9.422, 23.949], [4.997, 0.673, 22.132], [1.322, 5.784, 20.175], [3.374, 2.512, 17.307], [8.261, 2.704, 18.852], [10.246, 7.672, 22.135], [1.996, 7.712, 19.738], [4.998, 7.671, 22.136], [5.981, 7.621, 18.16], [10.247, 4.173, 22.134], [9.12, 10.224, 17.418], [2.231, 2.423, 23.891], [3.585, 4.378, 15.997], [8.778, 4.171, 23.527], [6.115, 2.422, 22.428], [7.308, 4.219, 19.784], [9.924, 5.922, 23.949], [9.573, 6.452, 17.836], [0.862, 7.289, 18.103], [4.997, 4.171, 22.135], [2.273, 0.67, 21.936], [6.507, 4.292, 17.907], [0.862, 5.923, 22.424], [2.231, 9.426, 23.896], [3.525, 4.17, 23.524], [7.482, 2.425, 23.906], [7.525, 4.168, 21.943], [1.99, 9.547, 14.45], [1.946, 3.969, 19.62], [10.44, 3.034, 16.061], [7.525, 0.677, 21.943], [0.7, 10.454, 17.623], [7.524, 7.672, 21.942], [4.672, 9.421, 23.947], [3.525, 0.67, 23.521], [0.753, 2.498, 20.32], [6.112, 5.921, 22.425], [6.191, 5.926, 20.291], [3.526, 7.67, 23.525], [7.482, 9.425, 23.896], [6.58, 9.51, 20.255], [2.275, 4.174, 21.937], [8.742, 8.307, 18.51], [8.776, 7.671, 23.526], [9.926, 2.421, 23.947], [10.246, 0.671, 22.131], [6.087, 5.733, 15.509], [3.637, 4.234, 18.666], [4.673, 2.419, 23.95], [3.515, 5.688, 13.83], [2.799, 1.527, 18.912], [1.052, 0.675, 19.463], [7.482, 5.923, 23.898], [5.218, 1.888, 17.145], [9.489, 4.682, 16.68], [2.274, 7.672, 21.941], [0.862, 9.422, 22.422], [8.778, 0.672, 23.526], [3.24, 8.498, 18.483], [9.429, 0.396, 19.378], [5.349, 9.402, 17.145], [7.873, 1.702, 13.476], [0.763, 1.47, 14.826], [1.822, 8.69, 16.63], [6.823, 8.762, 12.101], [7.399, 9.338, 16.091], [4.02, 8.315, 15.823], [3.988, 1.967, 11.751], [8.968, 1.613, 16.433], [0.788, 2.785, 12.974], [1.341, 4.156, 14.708], [8.12, 5.211, 14.773], [5.033, 5.774, 17.392], [5.221, 4.454, 14.219], [6.297, 2.46, 20.366], [3.029, 0.936, 15.984], [6.832, 3.079, 15.069], [5.814, 0.776, 12.494]]}, "structure_after_r2SCAN": {"cell_angstrom": [10.5, 10.5, 29.0], "elements": "Si O O O O O O O O O Si O Si O O Si Si Si O O O O Si O O O O O Si O O Si O O O Si Si O O O O O O O O Si O Si O O Si Si Si O Si Si Si Si O O Si O O Si O O O Si O O Si O O O Hf Hf Hf O O Hf Hf O O O O Hf O O O Hf O O Hf O O O Hf O O Hf Hf Hf O Hf O O O O Hf O Hf O O O Hf Hf O O O O Hf O Hf O Hf O O O O Hf O O O O O O O Hf O O O O Hf Hf O O Gd Gd O Gd O O O In O Gd O Gd Gd In O O O O", "tags": "10111111100010110000100100100100111111000100100010111111100011001100011121121111111122221112121212122121122122222111212221212212122211211121122211111111111111111111", "positions_angstrom": [[6.435, 4.156, 11.546], [1.604, 3.578, 8.46], [8.235, 6.746, 16.303], [9.522, 1.595, 11.977], [6.909, 5.091, 12.758], [7.605, 3.022, 11.267], [8.245, 9.684, 9.655], [6.05, 4.716, 10.079], [4.874, 9.503, 10.566], [5.848, 6.997, 8.823], [1.526, 3.075, 6.927], [8.261, 9.441, 5.196], [9.071, 2.493, 10.721], [1.726, 1.472, 6.862], [9.245, 8.257, 11.722], [2.315, 5.104, 15.04], [8.939, 3.014, 5.842], [4.393, 4.19, 6.869], [9.164, 0.213, 7.319], [5.529, 4.785, 5.81], [4.363, 1.509, 9.868], [5.599, 0.946, 6.024], [9.341, 0.075, 5.701], [1.773, 6.577, 15.454], [7.541, 5.536, 7.38], [2.897, 3.779, 6.263], [2.105, 3.002, 11.137], [0.413, 10.182, 5.439], [8.28, 0.438, 8.639], [1.479, 5.447, 10.374], [4.138, 5.215, 8.102], [7.196, 8.347, 5.828], [2.438, 7.646, 9.4], [8.256, 7.535, 14.008], [2.484, 10.216, 9.863], [8.339, 8.163, 15.522], [1.623, 9.014, 9.202], [5.146, 3.418, 12.305], [1.435, 9.415, 7.679], [3.192, 10.084, 5.791], [8.231, 4.339, 5.139], [9.759, 8.795, 16.003], [5.116, 2.912, 7.565], [6.744, 0.899, 8.354], [8.496, 7.033, 9.5], [7.1, 5.345, 5.82], [7.702, 2.66, 6.866], [7.386, 6.855, 8.324], [4.431, 8.845, 13.098], [7.171, 6.848, 5.14], [1.297, 3.886, 10.034], [4.972, 5.753, 9.397], [5.444, 9.569, 12.079], [8.384, 10.062, 13.621], [4.089, -0.025, 9.534], [9.142, 8.407, 10.124], [8.176, 8.699, 12.831], [1.708, 10.411, 6.423], [7.702, 8.119, 7.357], [9.097, 1.572, 5.05], [1.997, 0.559, 14.628], [2.602, 1.381, 13.333], [4.488, 10.1, 8.02], [6.295, 1.896, 7.163], [0.145, 8.748, 9.728], [9.002, 1.7, 9.351], [5.653, 8.899, 5.846], [4.717, 10.113, 6.411], [10.487, 3.394, 6.353], [10.211, 3.646, 10.526], [2.49, 6.673, 10.703], [4.013, 6.094, 10.638], [4.373, 5.726, 23.903], [1.077, 3.156, 17.584], [3.044, 7.8, 13.895], [5.812, 9.229, 22.377], [6.858, 2.332, 17.075], [9.228, 3.256, 14.21], [2.188, 7.384, 12.102], [7.315, 0.743, 19.853], [7.0, 7.492, 19.697], [0.817, 9.15, 20.271], [8.316, 5.645, 19.416], [6.952, 0.304, 17.945], [1.931, 5.728, 23.852], [0.561, 2.228, 22.371], [9.624, 9.228, 23.903], [4.697, 0.479, 22.085], [1.021, 5.575, 20.13], [3.175, 2.372, 17.334], [7.989, 2.556, 18.854], [9.946, 7.478, 22.089], [1.729, 7.501, 19.72], [4.698, 7.477, 22.09], [5.818, 7.493, 18.116], [9.947, 3.979, 22.087], [8.932, 10.103, 17.424], [1.931, 2.228, 23.845], [3.386, 4.193, 15.962], [8.478, 3.976, 23.48], [5.815, 2.228, 22.382], [6.992, 4.051, 19.752], [9.624, 5.727, 23.903], [9.341, 6.284, 17.876], [0.608, 7.151, 18.086], [4.697, 3.976, 22.089], [1.973, 0.475, 21.89], [6.207, 4.102, 17.882], [0.562, 5.728, 22.377], [1.931, 9.231, 23.85], [3.225, 3.975, 23.477], [7.182, 2.23, 23.859], [7.225, 3.973, 21.896], [1.853, 9.441, 14.396], [1.698, 3.758, 19.6], [10.224, 2.9, 16.046], [7.225, 0.483, 21.896], [0.498, 10.354, 17.653], [7.224, 7.477, 21.895], [4.372, 9.227, 23.901], [3.225, 0.476, 23.475], [0.452, 2.332, 20.294], [5.812, 5.726, 22.379], [5.887, 5.761, 20.249], [3.226, 7.476, 23.478], [7.182, 9.231, 23.85], [6.328, 9.339, 20.216], [1.975, 3.979, 21.891], [8.535, 8.151, 18.534], [8.476, 7.477, 23.479], [9.626, 2.226, 23.9], [9.946, 0.477, 22.085], [5.887, 5.634, 15.521], [3.377, 4.097, 18.641], [4.373, 2.225, 23.904], [3.334, 5.554, 13.811], [2.538, 1.478, 18.97], [0.813, 0.512, 19.498], [7.182, 5.729, 23.852], [4.998, 1.659, 17.146], [9.27, 4.517, 16.731], [1.974, 7.477, 21.895], [0.562, 9.228, 22.375], [8.478, 0.477, 23.48], [3.029, 8.214, 18.499], [9.205, 0.265, 19.378], [5.199, 9.325, 17.129], [7.741, 1.59, 13.485], [0.578, 1.362, 14.781], [1.628, 8.586, 16.636], [6.764, 8.646, 12.071], [7.247, 9.208, 16.07], [3.846, 8.223, 15.804], [3.906, 1.838, 11.78], [8.757, 1.481, 16.427], [0.677, 2.733, 12.948], [1.112, 4.083, 14.724], [7.952, 5.115, 14.781], [4.762, 5.687, 17.41], [5.054, 4.335, 14.22], [6.024, 2.263, 20.332], [2.775, 0.795, 16.03], [6.627, 2.955, 15.092], [5.69, 0.623, 12.539]]}, "run_times": ["melt and quench of 2 cells with the learned potential PET-MAD, 64 runs (164 atoms): 2,525 to 8,018 s each on 4 vCPUs (AMD EPYC, Intel Xeon).", "r²SCAN relaxation in VASP, 128 runs (164 atoms): 1,011 to 12,956 s each on 16 vCPUs (AMD EPYC, Intel Xeon).", "HSE06 single point in VASP, 4 runs (164 atoms): 1,352 to 2,880 s each on 16 vCPUs (AMD EPYC)."]}